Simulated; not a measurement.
{"series": "HCOOH* → HCO* + OH* on Mo(110)", "what_changes": "the layer that covers the face", "about": "These values are gathered from the members' own records, and the series may have further members that aren't given here. A pair of members is compared in the methods that have both. The methods disagree on it if two put it in opposite orders, each by more than any stated margin, and it's otherwise too close to tell if one is within that margin. Signs are counted likewise. A percentage is null where the mean size is within the margin. Agreement between methods doesn't show that they're right.", "quantities": [{"quantity": "the top above the free molecule, in eV", "methods_and_checks": ["Plane-wave PAW DFT. rev-vdW-DF2 made the structures and vibrations, from starts that learned potentials proposed, and r²SCAN+rVV10, optB88-vdW and RPBE are single points on those structures. optB88-vdW is close kin to rev-vdW-DF2, so their agreement shows little. RPBE has no dispersion, so it binds large fragments too weakly, to the slab and to each other. A star marks what is adsorbed. Energies are electronic, with no zero-point energy unless they say so. PET-MAD ran with D3 dispersion. A covered cell keeps its whole layer, and no barrier to getting through that is counted. Against 15 barriers of small molecules on Ru, Rh, Ir and NiAl, derived from measurements (three are those of functionals that match molecular beams, one of them RPBE), the mean absolute error was 0.41 eV (46% of the mean size) in rev-vdW-DF2, 0.50 (55%) in r²SCAN+rVV10, 0.35 (39%) in optB88-vdW and 0.16 (18%) in RPBE. On average rev-vdW-DF2 put the 7 from the gas 0.56 eV (77%) too low, the 5 splittings on the surface 0.29 eV (31%) too low and the 3 recombinations 0.28 eV (22%) too high. In rev-vdW-DF2, 29 differences between them of over 0.2 eV (0.87 on average) were 58% off, and 86% had the right sign. So rev-vdW-DF2 missed our pass mark (0.2 eV and 25%, with differences under 50% off and 85% right in sign). RPBE met it. Trends between faces are barely tested. No measured case had a halogen, a precursor or a large ligand, or was on Mo or a silicide. That check is of clean faces. Among spectators only two values were checked, water's binding among O on Ru and CO's barrier to burning among O on Rh (with 0.44 of a layer, against the measured 0.5), and the mean absolute error was 0.18 eV (20% of the mean size) in rev-vdW-DF2, 0.33 (37%) in r²SCAN+rVV10, 0.18 (21%) in optB88-vdW and 0.27 (30%) in RPBE. These are too few for a pass."], "members": [{"member": "none", "rev-vdW-DF2": -1.44, "r²SCAN+rVV10": -1.65, "optB88-vdW": -1.5, "RPBE": -0.46}, {"member": "PhMe*, 2 in the cell, or 1.1 a nm² (PhMe is toluene, C7H8)", "note": "Its own record lists doubts.", "rev-vdW-DF2": -1.36, "r²SCAN+rVV10": -1.6, "optB88-vdW": -1.41, "RPBE": -0.27}, {"member": "(CH3)3CN*, 3 in the cell, or 1.7 a nm²", "note": "Its own record lists doubts.", "rev-vdW-DF2": -1.46, "r²SCAN+rVV10": -1.71, "optB88-vdW": -1.52, "RPBE": -0.34}, {"member": "C6H6*, 3 in the cell, or 1.7 a nm² (C6H6 is benzene, C6H6)", "note": "Its own record lists doubts.", "rev-vdW-DF2": -1.53, "r²SCAN+rVV10": -1.75, "optB88-vdW": -1.61, "RPBE": -0.36}, {"member": "PhEt*, 3 in the cell, or 1.7 a nm² (PhEt is ethylbenzene, C8H10)", "note": "Its own record lists doubts.", "rev-vdW-DF2": -1.32, "r²SCAN+rVV10": -1.54, "optB88-vdW": -1.39, "RPBE": -0.1}, {"member": "CH2CHCHCH2*, 2 in the cell, or 1.8 a nm²", "note": "Its own record lists doubts. ", "rev-vdW-DF2": -1.44, "r²SCAN+rVV10": -1.64, "optB88-vdW": -1.53, "RPBE": -0.36}, {"member": "(Cp)*, 4 in the cell, or 2.3 a nm² (Cp is cyclopentadienyl, C5H5)", "note": "Its own record lists doubts.", "rev-vdW-DF2": -1.48, "r²SCAN+rVV10": -1.7, "optB88-vdW": -1.57, "RPBE": -0.17}, {"member": "(EtCp)*, 4 in the cell, or 2.3 a nm² (EtCp is ethylcyclopentadienyl, C7H9)", "note": "Its own record lists doubts.", "rev-vdW-DF2": -1.12, "r²SCAN+rVV10": -1.49, "optB88-vdW": -1.14}, {"member": "acac*, 4 in the cell, or 2.3 a nm² (acac is acetylacetonate, C5H7O2)", "note": "Its own record lists doubts. ", "r²SCAN+rVV10": -0.8, "optB88-vdW": -0.64, "RPBE": 0.83}, {"member": "CH2CHCH2*, 3 in the cell, or 2.7 a nm²", "note": "Its own record lists doubts.", "rev-vdW-DF2": -1.19, "r²SCAN+rVV10": -1.43, "optB88-vdW": -1.28, "RPBE": 0.04}, {"member": "N(CH3)2*, 3 in the cell, or 2.7 a nm²", "note": "Its own record lists doubts.", "rev-vdW-DF2": -1.4, "r²SCAN+rVV10": -1.64, "optB88-vdW": -1.48, "RPBE": -0.28}, {"member": "(CH3)3CN*, 5 in the cell, or 2.9 a nm²", "note": "Its own record lists doubts.", "rev-vdW-DF2": -0.95, "r²SCAN+rVV10": -1.19, "optB88-vdW": -1.02, "RPBE": 0.5}, {"member": "PF3*, 4 in the cell, or 3.6 a nm²", "note": "Its own record lists doubts.", "rev-vdW-DF2": -1.56, "r²SCAN+rVV10": -1.74, "optB88-vdW": -1.64, "RPBE": -0.48}, {"member": "N(CH3)2*, 5 in the cell, or 4.5 a nm²", "note": "Its own record lists doubts. ", "rev-vdW-DF2": -0.49, "r²SCAN+rVV10": -0.74, "optB88-vdW": -0.59, "RPBE": 1.04}, {"member": "Br*, 6 in the cell, or 5.3 a nm²", "note": "Its own record lists doubts. ", "rev-vdW-DF2": -0.78, "r²SCAN+rVV10": -1.02, "optB88-vdW": -0.78, "RPBE": 0.47}, {"member": "Cl*, 6 in the cell, or 5.3 a nm²", "note": "Its own record lists doubts. ", "rev-vdW-DF2": -0.74, "r²SCAN+rVV10": -0.92, "optB88-vdW": -0.79, "RPBE": 0.39}, {"member": "I*, 6 in the cell, or 5.3 a nm²", "note": "Its own record lists doubts. ", "r²SCAN+rVV10": -0.78, "optB88-vdW": -0.56, "RPBE": 0.76}, {"member": "O*, 7 in the cell, or 6.2 a nm²", "note": "Its own record lists doubts. ", "rev-vdW-DF2": -0.97, "r²SCAN+rVV10": -1.16, "optB88-vdW": -0.96, "RPBE": 0.13}, {"member": "CO*, 8 in the cell, or 7.1 a nm²", "note": "Its own record lists doubts.", "r²SCAN+rVV10": -1.15, "optB88-vdW": -1.25, "RPBE": 0.02}, {"member": "F*, 8 in the cell, or 7.1 a nm²", "note": "Its own record lists doubts. ", "rev-vdW-DF2": -0.88, "r²SCAN+rVV10": -1.28, "optB88-vdW": -0.89, "RPBE": 0.4}, {"member": "Cl*, 10 in the cell, or 8.9 a nm²", "note": "Its own record lists doubts. ", "rev-vdW-DF2": 0.65, "r²SCAN+rVV10": 0.43, "optB88-vdW": 0.71, "RPBE": 2.29}, {"member": "CO*, 12 in the cell, or 10.7 a nm²", "note": "Its own record lists doubts.", "rev-vdW-DF2": 0.07, "r²SCAN+rVV10": -0.24, "optB88-vdW": 0.14, "RPBE": 1.96}, {"member": "F*, 12 in the cell, or 10.7 a nm²", "note": "Its own record lists doubts. ", "rev-vdW-DF2": -0.89, "r²SCAN+rVV10": -1.18, "optB88-vdW": -0.92}, {"member": "O*, 12 in the cell, or 10.7 a nm²", "note": "Its own record lists doubts. ", "r²SCAN+rVV10": -0.87, "optB88-vdW": -0.65, "RPBE": 0.54}]}]}